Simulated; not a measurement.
{"material": "amorphous SiO₂/largely crystalline HfO₂ with an oxide layer of 50% Ga and 50% Lu", "family": "dipole layers between amorphous silica and largely crystalline hafnia", "design": {"dopant": "Ga", "codopant": "Lu", "share": 50}, "added_cations_1e14_per_cm2": {"Ga": 3.63, "Lu": 3.63}, "method": "Learned potentials made this structure. NEP89 quenched the two films, and PET-MAD relaxed them, and then, with every mass set to 25 u, melted the middle of the stack at 5000 K, held it at 3200 K for 4.5 ps, cooled it to 1400 K in 9 ps and then to 100 K, and relaxed it. r²SCAN at 500 eV (PAW, Γ point, dipole correction) then relaxed it for up to 12 steps, towards 0.12 eV/Å. Atoms tagged 0 stayed where the potentials put them, and those tagged 2 moved as one body. The undoped stacks' and crystalline oxides' values were calculated beforehand in the DFT code, with the same PAW files. A threshold shift is the vacuum step of a blank, which is the same stack with a layer of HfO₂, less this stack's.", "check_against_measurements": "This method missed its check: for six elements, differences between mean shifts were 0.32 V off, where 0.25 was allowed and predicting no change gives 0.44. That supports a large change's direction, and not its size. The other quantities are unchecked. No measured shift was compared for Ga. No measured shift was compared for Lu.", "limits": "There is no silicon channel, gate metal or fixed charge, and the layer was put at the interface by hand. The potentials have no explicit long-range electrostatics. PET-MAD's energies favour large dipoles more than r²SCAN's do, so it probably exaggerates differences between layers. The slab's free faces can set its gap. The melt's height is fixed by an assumed volume for each oxide, which the added thickness mostly repeats.", "note": "This is one small glass. Its step scatters from glass to glass by 0.6 to 1.2 V, depending on the layer, so only the mean of many is a prediction. A state's shares are as the DFT code divides it among the atoms, and another division would give other shares.", "zero_of_the_shifts": "The blank only adds HfO₂ to HfO₂, which should shift nothing, yet its vacuum step lies 0.26 ± 0.05 V from that of the stack with no layer, for an unknown cause. So the zero of these shifts is unsure by about that much, and those from the blank were mostly more negative than the measured ones.", "threshold_shift_of_all_cells_V": {"mean": 0.022, "standard_error": 0.071, "cells": 127, "mean_from_the_stack_with_no_layer": 0.288}, "r2SCAN": {"vacuum_step_hafnia_less_silica_eV": -1.695, "slab_gap_eV": 3.912, "highest_filled_state_shares": {"O": 0.9, "Si": 0.01, "Hf": 0.04, "Lu": 0.05, "Ga": 0.0}, "lowest_empty_state_shares": {"O": 0.55, "Si": 0.02, "Hf": 0.11, "Lu": 0.06, "Ga": 0.25}, "threshold_shift_V": 0.28, "largest_force_left_eV_per_angstrom": 0.222, "dopants": {"Ga": {"effective_coordination_number": 3.91, "oxygen_bond_angstrom": 1.879, "share_of_its_oxygens_on_Si": 0.36, "share_of_its_oxygens_on_Hf": 0.57}, "Lu": {"effective_coordination_number": 4.37, "oxygen_bond_angstrom": 2.171, "share_of_its_oxygens_on_Si": 0.5, "share_of_its_oxygens_on_Hf": 0.38}}, "Si_O_Si_bridges": 42, "oxygens_on_one_Si": 12, "O_O_bonds": 0}, "structure_from_the_learned_potentials": {"cell_angstrom": [10.5, 10.5, 29.0], "elements": "O O O O O Si Si O Si Si Si O Si Si O O O Si O Si Si O O Si Si Si O O O O O Si O O O O O O O O Si O O O Si O O O O O O O O Si O O O Si Si O Si Si Si O Si O Si O O O O O Hf O O O Hf O Hf O O O O O O O Hf O O O Hf Hf O O O O Hf O O O O O O Hf Hf O Hf O Hf O O Hf O O Hf Hf O O Hf O Hf O Hf O Hf O Hf O O Hf O Hf O O Hf O O O O O O O Hf Hf O O O O O O Lu Ga Ga O Lu Ga O O Lu Ga O O O Lu", "tags": "10101100000011110010110100110001001100111010000101011100101101001011011021122222121211221221222121211111111222211122211221121112221212122121121111111111111111111111", "positions_angstrom": [[9.991, 7.328, 10.743], [6.463, 9.793, 5.36], [8.401, 6.036, 12.365], [7.145, 3.904, 5.741], [7.016, 3.87, 12.061], [9.297, 0.757, 9.082], [5.062, 9.721, 6.198], [4.737, 3.018, 6.284], [2.286, 0.317, 6.278], [1.471, 7.931, 7.547], [6.609, 5.971, 8.633], [3.157, 4.156, 8.014], [0.796, 4.951, 14.193], [9.82, 6.831, 12.288], [1.287, 8.178, 9.12], [9.92, 4.33, 14.676], [5.326, 6.929, 8.259], [5.747, 4.28, 6.476], [0.292, 0.153, 13.57], [3.699, 2.698, 7.474], [0.252, 8.679, 10.23], [6.362, 1.266, 11.972], [3.79, 0.089, 5.642], [5.825, 2.776, 12.202], [8.681, 3.822, 6.309], [6.807, 9.943, 8.627], [9.721, 9.839, 9.742], [9.817, 8.2, 13.16], [4.597, 8.189, 6.088], [6.177, 4.528, 8.027], [0.676, 4.201, 8.653], [3.902, 1.985, 10.174], [8.748, 3.639, 7.929], [8.982, 10.395, 5.421], [0.535, 5.875, 12.827], [6.808, 5.812, 10.232], [1.889, 9.407, 6.989], [8.011, 6.479, 7.913], [9.811, 2.101, 9.828], [7.68, 0.802, 8.957], [2.173, 4.118, 9.351], [4.516, 2.015, 8.693], [3.0, 0.376, 14.914], [9.978, 0.842, 7.637], [9.97, 1.032, 6.021], [5.452, 10.163, 7.737], [8.366, 7.775, 5.598], [2.393, 2.586, 10.042], [2.732, 6.909, 7.294], [1.067, 9.318, 11.454], [0.962, 0.732, 5.414], [6.946, 5.958, 19.867], [4.177, 0.556, 10.895], [0.652, 9.198, 13.019], [9.45, 2.54, 5.662], [2.49, 1.681, 7.151], [4.081, 6.489, 13.645], [7.912, 9.303, 5.939], [5.6, 10.358, 11.451], [6.303, 9.58, 10.15], [9.066, 6.73, 6.653], [7.824, 5.021, 11.239], [4.341, 6.862, 6.949], [4.889, 5.607, 6.044], [2.819, 9.816, 16.078], [9.337, 5.275, 5.971], [9.742, 3.606, 9.2], [5.519, 9.363, 12.689], [0.046, 7.358, 6.983], [2.555, 5.138, 10.516], [9.084, 4.482, 10.392], [7.828, 9.237, 7.573], [9.674, 9.444, 22.1], [9.492, 6.011, 19.692], [3.513, 10.219, 17.555], [0.287, 0.694, 21.82], [7.005, 7.694, 23.191], [5.854, 2.444, 23.63], [4.414, 2.442, 22.111], [3.046, 9.436, 23.573], [9.451, 9.46, 20.033], [0.602, 5.945, 23.636], [4.173, 5.916, 20.06], [5.854, 5.948, 23.63], [8.985, 0.736, 17.92], [6.804, 2.704, 19.468], [7.006, 4.195, 23.196], [3.045, 5.939, 23.584], [1.174, 9.72, 16.415], [0.287, 4.193, 21.824], [9.671, 2.445, 22.103], [2.699, 7.612, 19.522], [3.009, 0.693, 21.625], [5.534, 4.192, 21.814], [3.046, 2.435, 23.589], [0.204, 1.886, 16.037], [9.673, 5.945, 22.099], [4.26, 9.481, 19.937], [0.602, 2.442, 23.64], [1.536, 5.886, 15.345], [3.758, 2.345, 19.854], [4.193, 2.419, 16.479], [9.502, 6.415, 16.572], [2.955, 4.219, 19.459], [0.27, 5.775, 18.089], [4.166, 7.561, 18.129], [0.23, 9.525, 18.408], [5.536, 7.691, 21.805], [4.417, 5.94, 22.11], [3.012, 7.68, 21.624], [8.293, 2.448, 23.568], [8.057, 7.818, 19.483], [9.312, 4.13, 17.76], [1.16, 0.982, 18.662], [1.754, 7.69, 23.209], [1.752, 4.189, 23.216], [8.262, 4.194, 21.611], [6.679, 7.601, 17.906], [5.496, 6.015, 18.478], [8.262, 0.698, 21.611], [7.003, 0.695, 23.194], [9.048, 8.496, 17.84], [2.945, 0.496, 19.482], [8.293, 9.445, 23.561], [10.426, 2.382, 17.889], [1.358, 3.884, 18.179], [7.791, 0.855, 19.543], [3.01, 4.182, 21.632], [0.603, 9.442, 23.637], [4.419, 9.441, 22.102], [1.112, 7.663, 18.121], [1.754, 0.69, 23.212], [6.181, 9.591, 16.109], [0.29, 7.695, 21.815], [8.083, 4.263, 19.441], [5.854, 9.444, 23.623], [8.294, 5.948, 23.563], [8.797, 9.86, 15.543], [8.264, 7.692, 21.608], [4.347, 4.391, 18.064], [1.709, 5.85, 19.661], [5.532, 0.694, 21.809], [5.449, 9.277, 18.065], [5.761, 2.757, 17.51], [4.71, 3.164, 11.03], [9.365, 2.496, 19.902], [1.695, 9.37, 19.842], [6.212, 0.762, 18.077], [1.83, 8.476, 13.778], [7.213, 2.3, 16.135], [8.273, 4.89, 15.817], [2.652, 7.15, 14.634], [10.455, 0.251, 15.316], [3.615, 8.408, 15.669], [3.489, 4.838, 12.367], [8.462, 7.983, 16.132], [4.849, 3.12, 13.46], [7.26, 6.993, 15.142], [3.264, 2.373, 14.729], [7.487, 0.478, 16.343], [2.042, 3.948, 13.703], [6.885, 9.467, 19.634], [6.817, 4.636, 17.567], [5.55, 8.194, 14.423]]}, "structure_after_r2SCAN": {"cell_angstrom": [10.5, 10.5, 29.0], "elements": "O O O O O Si Si O Si Si Si O Si Si O O O Si O Si Si O O Si Si Si O O O O O Si O O O O O O O O Si O O O Si O O O O O O O O Si O O O Si Si O Si Si Si O Si O Si O O O O O Hf O O O Hf O Hf O O O O O O O Hf O O O Hf Hf O O O O Hf O O O O O O Hf Hf O Hf O Hf O O Hf O O Hf Hf O O Hf O Hf O Hf O Hf O Hf O O Hf O Hf O O Hf O O O O O O O Hf Hf O O O O O O Lu Ga Ga O Lu Ga O O Lu Ga O O O Lu", "tags": "10101100000011110010110100110001001100111010000101011100101101001011011021122222121211221221222121211111111222211122211221121112221212122121121111111111111111111111", "positions_angstrom": [[9.908, 7.38, 10.694], [6.463, 9.793, 5.36], [8.403, 6.055, 12.375], [7.145, 3.904, 5.741], [7.011, 3.902, 12.07], [9.293, 0.778, 9.081], [5.062, 9.721, 6.198], [4.737, 3.018, 6.284], [2.286, 0.317, 6.278], [1.471, 7.931, 7.547], [6.609, 5.971, 8.633], [3.157, 4.156, 8.014], [0.846, 5.096, 14.088], [9.757, 6.957, 12.252], [1.288, 8.179, 9.116], [10.001, 4.39, 14.508], [5.326, 6.929, 8.259], [5.747, 4.28, 6.476], [0.265, 0.344, 13.361], [3.699, 2.698, 7.474], [0.247, 8.695, 10.208], [6.328, 1.309, 11.992], [3.79, 0.089, 5.642], [5.797, 2.825, 12.227], [8.681, 3.822, 6.309], [6.807, 9.943, 8.627], [9.738, 9.878, 9.757], [9.674, 8.363, 13.07], [4.597, 8.189, 6.088], [6.177, 4.528, 8.027], [0.676, 4.201, 8.653], [3.899, 2.025, 10.167], [8.748, 3.639, 7.929], [8.982, 10.395, 5.421], [0.538, 6.118, 12.824], [6.809, 5.827, 10.237], [1.889, 9.407, 6.989], [8.011, 6.479, 7.913], [9.811, 2.118, 9.828], [7.677, 0.812, 8.944], [2.171, 4.143, 9.338], [4.516, 2.015, 8.693], [3.223, 0.581, 14.625], [9.978, 0.842, 7.637], [9.97, 1.032, 6.021], [5.452, 10.163, 7.737], [8.366, 7.775, 5.598], [2.396, 2.631, 10.054], [2.732, 6.909, 7.294], [1.096, 9.25, 11.451], [0.962, 0.732, 5.414], [7.253, 6.286, 19.527], [4.159, 0.594, 10.87], [0.552, 9.323, 12.971], [9.45, 2.54, 5.662], [2.49, 1.681, 7.151], [4.039, 6.617, 13.545], [7.912, 9.303, 5.939], [5.583, 10.422, 11.4], [6.303, 9.61, 10.141], [9.066, 6.73, 6.653], [7.831, 5.034, 11.236], [4.341, 6.862, 6.949], [4.889, 5.607, 6.044], [2.984, 10.046, 15.803], [9.337, 5.275, 5.971], [9.742, 3.617, 9.199], [5.486, 9.377, 12.577], [0.046, 7.358, 6.983], [2.566, 5.204, 10.458], [9.088, 4.499, 10.392], [7.828, 9.237, 7.573], [9.984, 9.795, 21.74], [9.794, 6.355, 19.303], [3.723, 10.417, 17.26], [0.597, 1.045, 21.461], [7.316, 8.044, 22.831], [6.164, 2.794, 23.27], [4.725, 2.793, 21.751], [3.356, 9.786, 23.213], [9.722, 9.835, 19.695], [0.912, 6.295, 23.276], [4.483, 6.242, 19.7], [6.165, 6.298, 23.27], [9.492, 1.087, 17.619], [7.164, 2.97, 19.078], [7.316, 4.545, 22.836], [3.355, 6.289, 23.224], [1.346, 10.11, 16.171], [0.598, 4.543, 21.464], [9.981, 2.795, 21.743], [2.993, 7.962, 19.157], [3.319, 1.043, 21.265], [5.844, 4.543, 21.454], [3.356, 2.785, 23.229], [0.821, 2.212, 15.716], [9.983, 6.295, 21.739], [4.582, 9.826, 19.591], [0.912, 2.792, 23.28], [1.583, 5.977, 15.329], [4.152, 2.711, 19.516], [4.296, 2.494, 16.519], [9.667, 6.74, 16.208], [3.269, 4.568, 19.092], [0.603, 6.131, 17.612], [4.492, 7.871, 17.79], [0.548, 9.902, 18.112], [5.846, 8.041, 21.445], [4.727, 6.291, 21.75], [3.322, 8.031, 21.265], [8.603, 2.798, 23.208], [8.389, 8.132, 19.135], [9.625, 4.449, 17.399], [1.512, 1.389, 18.427], [2.064, 8.04, 22.85], [2.063, 4.54, 22.856], [8.572, 4.545, 21.251], [7.005, 7.948, 17.555], [5.817, 6.341, 18.143], [8.572, 1.049, 21.251], [7.313, 1.045, 22.834], [9.376, 8.839, 17.513], [3.282, 0.869, 19.128], [8.603, 9.795, 23.201], [10.79, 2.747, 17.579], [1.701, 4.228, 17.808], [8.184, 1.121, 19.15], [3.32, 4.532, 21.272], [0.913, 9.792, 23.277], [4.729, 9.791, 21.742], [1.43, 8.012, 17.748], [2.065, 1.041, 22.852], [6.174, 9.86, 15.728], [0.6, 8.045, 21.456], [8.419, 4.59, 19.089], [6.164, 9.795, 23.264], [8.604, 6.298, 23.203], [8.868, 10.266, 15.317], [8.574, 8.042, 21.249], [4.635, 4.759, 17.661], [2.018, 6.19, 19.25], [5.842, 1.045, 21.449], [5.73, 9.586, 17.773], [5.986, 3.05, 17.251], [4.735, 3.197, 10.999], [9.719, 2.874, 19.558], [2.016, 9.721, 19.519], [6.622, 1.023, 17.647], [1.587, 8.626, 13.935], [7.218, 2.63, 15.675], [8.377, 5.229, 15.495], [2.627, 7.313, 14.516], [10.582, 0.628, 15.115], [3.651, 8.582, 15.439], [3.581, 4.928, 12.268], [8.626, 8.302, 15.865], [4.804, 3.244, 13.445], [7.378, 7.248, 14.938], [3.109, 2.594, 14.864], [7.379, 0.792, 15.782], [2.086, 4.156, 13.559], [7.194, 9.79, 19.296], [7.104, 4.917, 17.274], [5.564, 8.277, 14.275]]}, "run_times": ["melt and quench of 2 cells with the learned potential PET-MAD, 64 runs (164 atoms): 2,019 to 6,539 s each on 4 vCPUs (AMD EPYC, Intel Xeon).", "r²SCAN relaxation, 128 runs (164 atoms): 152 to 1,283 s each on 16 vCPUs (AMD EPYC, Intel Xeon).", "HSE06 single point, 3 runs (164 atoms): 629 to 732 s each on 16 vCPUs (AMD EPYC)."]}